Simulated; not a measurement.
{"formula": "Ba2SrPd4Sn3", "space_group": "P-4m2", "property": "plasma frequency and Fermi velocity", "method": {"name": "r²SCAN", "program": "The DFT code and BoltzTraP2 26.3.1", "known_error": "In our tests on 28 metals, its plasma frequencies missed the measured ones by 13% in the median and were mostly too high, most of all in the magnets Fe and FeSn, at 1.7 and 2.6 times the measured."}, "notes": ["BoltzTraP2 interpolated the bands from 216 irreducible k-points. The sums over the Fermi surface are at 300 K, without spin–orbit coupling. The plasma frequency is Drude's, unscreened. All electrons are taken to have one mean free path λ, which isn't calculated. Correlations that make electrons heavier are left out."], "values": {"plasma_frequency_eV": 2.89, "rms_fermi_velocity_1e5_m_per_s": 3.73, "resistivity_times_mean_free_path_1e-16_ohm_m2": 23.9, "lowest_plasma_frequency_eV": 1.82, "highest_plasma_frequency_eV": 3.3, "resistivity_times_mean_free_path_along_best_axis_1e-16_ohm_m2": 18.8, "resistivity_times_mean_free_path_along_worst_axis_1e-16_ohm_m2": 52.9}, "structure": {"cell": {"a": 4.809, "c": 11.219}, "sites": [["Ba", "2g", 0, 0.5, 0.2685], ["Sr", "1a", 0, 0, 0], ["Pd", "1c", 0.5, 0.5, 0.5], ["Pd", "1d", 0, 0, 0.5], ["Pd", "2g", 0, 0.5, 0.851], ["Sn", "1b", 0.5, 0.5, 0], ["Sn", "2g", 0, 0.5, 0.6114]], "relaxed_in": "r²SCAN", "starting_structure": "a calculated one from the Alexandria database"}, "ground_state": {"method": "r²SCAN", "program": "dft", "energy_above_hull_meV_per_atom": 62, "magnetic_order": "none"}, "notes_on_the_results": {"notes": ["The plasma frequency is 3.30 eV in the ab plane and 1.82 along c, with a root mean square of 2.89. On their own k-mesh, these sums have 0.60 states per eV and atom at the Fermi level.", "The resistivity times λ is 18.8 × 10⁻¹⁶ Ω m² in the ab plane and 52.9 along c, with a harmonic mean of 23.9."]}, "run_times": {"this_property": ["r²SCAN single point with band energies (10 atoms, 192 k-points, bands at 40 k-points): 27 s on 4 vCPUs (AMD EPYC).", "r²SCAN single point with band energies, 4 runs (10 atoms, 192 k-points): from 17 s (bands at 92 k-points) to 48 s (bands at 320 k-points) on 16 vCPUs (AMD EPYC), summing to 2.0 min.", "BoltzTraP2, band interpolation and Boltzmann transport, 3 runs (10 atoms, 7 bands): from 3 s (40 irreducible k-points) to 3 s (216 irreducible k-points) on 4 vCPUs (AMD EPYC), summing to 9 s.", "Together these used 35 vCPU-minutes."]}}